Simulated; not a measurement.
{"formula": "Ga3O3(PO4)", "space_group": "R3m", "property": "lattice thermal conductivity", "of": {"temperature_K": 600}, "method": {"name": "the phonons' Boltzmann equation with three-phonon, four-phonon and isotope scattering, and wave-like tunnelling between branches, on forces from r²SCAN", "program": "The DFT code, phono3py 4.13 and FourPhonon 1.3, with our own scripts for the force constants", "known_error": "In our test of r²SCAN near 300 K on 7 crystals with such strongly damped phonons, it was typically a factor of 1.4 from the measured value, and mostly too low."}, "notes": ["The conductivity is a mean over directions, for the perfect lattice as it is at 0 K, whether or not that survives to this temperature.", "The force constants were fitted to the forces in 128 randomly displaced supercells, with Born charges found by perturbation theory with r²SCAN.", "The strongest bonds set the cubic forces' share, which says little of a loosely held atom.", "The carriers' medians are weighted by the heat that each mode carries, and that of the free path needn't be the product of the other two. These medians follow whichever modes still carry the heat, so more scattering can raise them.", "Branches are counted from the lowest at each wavevector.", "The phonons' mesh has 1,029 wavevectors, and a listed mode's share of the heat is that of all its equivalent wavevectors together. The modes nearest Γ also stand for the longer waves that the mesh misses, so their shares, and those of the lowest frequencies, depend on the mesh. The four-phonon rates are sampled at random, so the lifetime and share of a mode that is scattered mostly that way can be far off.", "Tunnelling between branches is in the conductivity, and is left out of the shares of the heat and of the medians.", "The grains' walls are taken to scatter every phonon. The values by axis within one grain have the bulk crystal's tunnelling.", "An element's sites are numbered in the order in which the structure lists them.", "Wavevectors q are in the reciprocal axes of the conventional cell.", "The remaining notes are on the crystal's structure and ground state.", "The gap in r²SCAN is typically 20 to 30% too narrow, by our tests."], "caution": "Some of these results are doubtful; see the notes after them.", "values": {"conductivity_W_per_m_K": 3.0, "conductivity_by_axis_W_per_m_K": {"a": 3.1, "b": 3.1, "c": 2.7}, "isotopically_pure_conductivity_W_per_m_K": 3.0, "conductivity_in_100_nm_grains_W_per_m_K": 2.5, "conductivity_by_axis_within_one_100_nm_grain_W_per_m_K": {"a": 2.6, "b": 2.6, "c": 2.3}, "frequency_below_which_heat_is_carried_in_100_nm_grains_cm-1": {"50%": 82, "90%": 266}, "percent_of_heat_by_the_lowest_three_branches_in_100_nm_grains": 71, "lattice_thermal_diffusivity_mm2_per_s": 0.9, "isochoric_heat_capacity_MJ_per_m3_K": 3.31, "heat_carriers": {"median_free_path_nm": 14, "median_speed_km_per_s": 3.4, "median_lifetime_ps": 4.1, "percent_of_heat_capacity_that_carries_half_the_heat": 0.73}, "frequency_below_which_heat_is_carried_cm-1": {"50%": 72, "90%": 234}, "percent_of_heat_by_frequency_cm-1": {"0 to 50": 25, "50 to 100": 45, "100 to 150": 12, "150 to 200": 5, "200 to 250": 4, "250 to 300": 2, "300 to 350": 2, "over 350": 5}, "percent_of_heat_by_branch": {"1": 31, "2": 33, "3": 12, "4": 4, "5": 2, "6": 1, "7 to 33": 17}, "modes_that_carry_the_most_heat": [{"branch": 3, "at": "q = (1/7, 0, 0)", "equivalent_wavevectors": 6, "frequency_cm-1": 50, "speed_km_per_s": 7.2, "lifetime_ps": 8.3, "percent_of_heat": 6.2}, {"branch": 1, "at": "q = (1/7, 0, 1/7)", "equivalent_wavevectors": 6, "frequency_cm-1": 37, "speed_km_per_s": 3.6, "lifetime_ps": 27, "percent_of_heat": 4.7}, {"branch": 1, "at": "q = (1/7, 0, 0)", "equivalent_wavevectors": 6, "frequency_cm-1": 25, "speed_km_per_s": 3.4, "lifetime_ps": 28, "percent_of_heat": 4.7}, {"branch": 2, "at": "q = (0, 1/7, 1/7)", "equivalent_wavevectors": 6, "frequency_cm-1": 39, "speed_km_per_s": 3.9, "lifetime_ps": 18, "percent_of_heat": 3.6}, {"branch": 2, "at": "q = (1/7, 0, 0)", "equivalent_wavevectors": 6, "frequency_cm-1": 26, "speed_km_per_s": 3.9, "lifetime_ps": 15, "percent_of_heat": 3.3}, {"branch": 2, "at": "q = (1/7, 1/7, 1/7)", "equivalent_wavevectors": 12, "frequency_cm-1": 53, "speed_km_per_s": 3.8, "lifetime_ps": 8.3, "percent_of_heat": 2.6}, {"branch": 1, "at": "q = (0, 1/7, 1/7)", "equivalent_wavevectors": 6, "frequency_cm-1": 33, "speed_km_per_s": 3.3, "lifetime_ps": 17, "percent_of_heat": 2.3}, {"branch": 1, "at": "q = (1/7, 1/7, 1/7)", "equivalent_wavevectors": 12, "frequency_cm-1": 51, "speed_km_per_s": 3.5, "lifetime_ps": 8.4, "percent_of_heat": 2.2}], "heat_capacity_weighted_anharmonic_linewidth_percent_of_frequency": 5.0, "that_linewidth_without_four_phonon_scattering_percent": 3.1, "cubic_forces_at_classical_thermal_displacements_percent_of_harmonic": 19, "four_phonon_percent_of_heat_carrying_phonons_scattering": 32, "tunnelling_percent_of_conductivity": 20}, "structure": {"cell": {"a": 7.904, "c": 6.739}, "sites": [["Ga", "9b", 0.1299, 0.8701, 0], ["P", "3a", 0, 0, 0.5894], ["O", "3a", 0, 0, 0.8238], ["O", "9b", 0.207, 0.793, 0.772], ["O", "9b", 0.2265, 0.7735, 0.1965]], "relaxed_in": "r²SCAN", "starting_structure": "a measured one from the Crystallography Open Database"}, "ground_state": {"method": "r²SCAN", "program": "dft", "energy_above_hull_meV_per_atom": 0, "magnetic_order": "none"}, "notes_on_the_results": {"notes": ["The conductivity would be 64% higher without four-phonon scattering, and unchanged in the relaxation-time approximation. The rise without four-phonon scattering is more than those collisions' share suggests, partly since it rests on modes with little other scattering, which are sampled coarsely.", "Our own correction for the longest sound waves, which phono3py's mesh samples poorly, gives 10% of the conductivity.", "Tunnelling isn't calculated again for the mean values without four-phonon scattering, with one isotope of each element and in grains, but is held at 0.58 W/(m K).", "By the fitted force constants, the lowest optical mode at Γ is 68 cm⁻¹, moving the atoms mostly perpendicular to c, with 76% of its kinetic energy on O (70% on O3) and 24% on Ga; and the lowest mode of the waves that double the cell, at q = (1/2, 0, 1/2), is 74 cm⁻¹, moving the atoms mostly perpendicular to c, with 70% of its kinetic energy on O (61% on O3), 18% on Ga and 12% on P.", "At 600 K its phonons are strongly damped. Heat then also shifts their frequencies, which is left out, and can change the value by a third or more.", "A separate calculation of its harmonic spectrum, by frozen waves, found no imaginary mode at its own wavevectors."]}, "run_times": {"this_property": ["Drawing of randomly displaced supercells: 3 s on 4 vCPUs (AMD EPYC).", "r²SCAN single point, 120 runs: from 9 s (33 atoms, 2×2×2 k-mesh) to 41 s (44 atoms, 12 k-points) on 4 vCPUs (AMD EPYC), summing to 40 min.", "r²SCAN single point, 12 runs (55 atoms): from 7 s (9 k-points) to 12 s (12 k-points) on 16 vCPUs (AMD EPYC), summing to 1.9 min.", "r²SCAN DFPT permittivity and Born charges with their ground state (11 atoms, 100 k-points, further k-points of its own for the field's response): 10 s on 16 vCPUs (AMD EPYC).", "phono3py and FourPhonon, phonon Boltzmann transport with three-phonon scattering and randomly sampled four-phonon processes, after a fit of force constants to given forces (11 atoms, 1,029 three-phonon q-points): 3.0 min on 16 vCPUs (AMD EPYC).", "Together these used 4.0 vCPU-hours."]}}